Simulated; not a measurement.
{"formula": "Hf3Zr3ZnBi2", "space_group": "P-62m", "property": "Bader charges", "method": {"name": "r²SCAN, with Bader's analysis of the density", "program": "our DFT code", "known_error": "In our tests on over 100 crystals, our DFT code's and VASP's mean charges of an element differed by 0.01 e in the median, and by about 0.3 e at most, in perchlorates, where our DFT code's match a calculation with all the electrons."}, "notes": ["A Bader charge is not an oxidation state: in a salt it's usually smaller, and in an alloy it also counts how the atoms share the space.", "Our own script averages the atoms' charges, and gives any maximum of the density on a bond between two like atoms of a non-metal or metalloid to those atoms.", "Electrons between the atoms, as in an electride, count as an atom's unless the density has a maximum there.", "The values leave out spin–orbit coupling."], "values": {"mean_charges_e": {"Hf": 0.78, "Zr": 0.98, "Zn": -1.87, "Bi": -1.7}, "mean_basin_volumes_Å3": {"Hf": 19.3, "Zr": 18.9, "Zn": 21.3, "Bi": 32.3}}, "structure": {"cell": {"a": 7.698, "c": 3.905}, "sites": [["Hf", "3f", 0.2352, 0, 0], ["Zr", "3g", 0.6038, 0, 0.5], ["Zn", "1b", 0, 0, 0.5], ["Bi", "2c", "1/3", "2/3", 0]], "relaxed_in": "r²SCAN", "starting_structure": "a calculated one from the Open Quantum Materials Database"}, "ground_state": {"method": "r²SCAN", "program": "our DFT code", "energy_above_hull_meV_per_atom": 0, "magnetic_order": "none"}, "run_times": {"this_property": ["Our DFT code, r²SCAN single point with Bader charges (9 atoms, 637 k-points): 74 s on 4 vCPUs (AMD EPYC)."]}}